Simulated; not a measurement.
{"formula": "C4H12I4PtS2", "space_group": "P2_1/c", "property": "electric field gradients and quadrupole couplings", "method": {"name": "r²SCAN+rVV10", "program": "dft", "known_error": "In our tests on 74 crystals, 83 quadrupole couplings of various elements lay typically 10% from the measured ones, and within 25% four times in five, though small ones can be far off."}, "notes": ["The gradients are for atoms at rest. Vzz is the tensor's principal value of largest size. A coupling is the size of eQVzz/h, for the isotope's tabulated quadrupole moment Q (Stone, IAEA, INDC(NDS)-0833, 2021). A site's number counts its element's sites in the structure's order.", "Spin–orbit coupling is left out, which can move the gradients at and beside Pt and I. In our tests it moved some heavy elements' by next to nothing, and Bi's in Bi₂Se₃ by over half.", "Our tests had no ²H. Where water or a CH₃, NH₃ or NH₄ group turns, a measured coupling is an average, and can be far smaller."], "caution": "The crystal's structure or ground state is in some doubt; see the notes after the results.", "structure": {"cell": {"a": 7.5, "b": 7.318, "c": 13.433, "beta": 110.04}, "sites": [["Pt", "2a", 0, 0, 0], ["C", "4e", 0.2775, 0.2251, 0.4052], ["C", "4e", 0.2765, 0.1156, 0.5957], ["H", "4e", 0.202, 0.2758, 0.3258], ["H", "4e", 0.2058, 0.1068, 0.654], ["H", "4e", 0.3276, 0.0865, 0.4002], ["H", "4e", 0.3116, -0.0218, 0.5765], ["H", "4e", 0.3941, 0.1847, 0.9478], ["H", "4e", 0.4018, 0.2023, 0.6233], ["S", "4e", 0.1115, 0.2048, 0.4742], ["I", "4e", 0.1529, 0.6829, 0.3714], ["I", "4e", 0.3091, 0.5819, 0.6673]], "relaxed_in": "r²SCAN+rVV10", "starting_structure": "a measured one from the Crystallography Open Database"}, "values": {"sites": {"Pt": {"Vzz_1e21_V_per_m2": null}, "C1": {"Vzz_1e21_V_per_m2": 3.16, "asymmetry": 0.08}, "C2": {"Vzz_1e21_V_per_m2": 3.2, "asymmetry": 0.05}, "H1": {"Vzz_1e21_V_per_m2": 2.8, "asymmetry": 0.05, "isotope": "2H", "quadrupole_coupling_size_MHz": 0.193, "highest_NQR_line_MHz": 0.147}, "H2": {"Vzz_1e21_V_per_m2": 2.79, "asymmetry": 0.04, "isotope": "2H", "quadrupole_coupling_size_MHz": 0.193, "highest_NQR_line_MHz": 0.146}, "H3": {"Vzz_1e21_V_per_m2": 2.75, "asymmetry": 0.04, "isotope": "2H", "quadrupole_coupling_size_MHz": 0.19, "highest_NQR_line_MHz": 0.145}, "H4": {"Vzz_1e21_V_per_m2": 2.71, "asymmetry": 0.04, "isotope": "2H", "quadrupole_coupling_size_MHz": 0.187, "highest_NQR_line_MHz": 0.142}, "H5": {"Vzz_1e21_V_per_m2": 2.75, "asymmetry": 0.04, "isotope": "2H", "quadrupole_coupling_size_MHz": 0.19, "highest_NQR_line_MHz": 0.144}, "H6": {"Vzz_1e21_V_per_m2": 2.75, "asymmetry": 0.05, "isotope": "2H", "quadrupole_coupling_size_MHz": 0.19, "highest_NQR_line_MHz": 0.145}, "S": {"Vzz_1e21_V_per_m2": -17.4, "asymmetry": 0.34, "isotope": "33S", "quadrupole_coupling_size_MHz": 29.2, "highest_NQR_line_MHz": 14.9}, "I1": {"Vzz_1e21_V_per_m2": 89.0, "asymmetry": 0.02, "Vzz_axis": "towards a neighbouring Pt", "isotope": "127I", "quadrupole_coupling_size_MHz": 1480, "highest_NQR_line_MHz": 444}, "I2": {"Vzz_1e21_V_per_m2": 85.1, "asymmetry": 0.17, "Vzz_axis": "towards a neighbouring Pt", "isotope": "127I", "quadrupole_coupling_size_MHz": 1415, "highest_NQR_line_MHz": 422}}}, "ground_state": {"method": "r²SCAN+rVV10", "program": "dft", "energy_above_hull_meV_per_atom": 13, "magnetic_order": "none"}, "notes_on_the_results": {"notes": ["In 10²¹ V/m², Vzz comes out as −6.53 (asymmetry 0.45) at Pt. That isn't given as a value, since it's what is left of large parts that cancel, on which our codes have disagreed.", "By Löwdin's projections, I1's p orbital along the axis of Vzz holds 1.40 electrons, and the two across it 1.95 each on average; I2's p orbital along the axis of Vzz holds 1.41 electrons, and the two across it 1.94 each on average. These counts move charge from anions to cations, so they compare only between sites with like neighbours, and to about 0.03 electron. In our tests such counts followed large changes of a gradient, but not always those of about 10%.", "The remaining notes are on the crystal's structure and ground state.", "Its volume ends 6% smaller than in the measured structure from which it began. The calculation leaves out thermal and zero-point expansion.", "In our tests on crystals of molecules, so narrow a gap in r²SCAN+rVV10 was typically 25 to 40% narrower than HSE06's."]}, "run_times": {"this_property": ["r²SCAN+rVV10 single point with electric field gradients (46 atoms, 60 k-points): 28 s on 16 vCPUs (Intel Xeon).", "r²SCAN+rVV10 single point (46 atoms, 60 k-points): 18 s on 16 vCPUs (AMD EPYC).", "Together these used 12 vCPU-minutes."]}}